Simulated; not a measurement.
{"formula": "InCSO3F3", "space_group": "P-1", "property": "spin–orbit splittings at the band edges", "method": {"name": "r²SCAN with spin–orbit coupling", "program": "dft", "known_error": "In our tests on 11 semiconductors with no atom heavier than tellurium, r²SCAN's split-off energies were typically 5% under the measured ones (in Carrier and Wei, arXiv:cond-mat/0403409), while its gaps are usually too narrow, and its spin splittings have had only one test against measurement (Sakano et al., arXiv:1205.3005)."}, "notes": ["The bands, and so the gap, were made self-consistent with spin–orbit coupling, with no atom moved.", "The crystal has an inversion, which with time reversal keeps every level twofold, so no band's spins are split.", "Coordinates of k are in the reciprocal axes of the conventional cell.", "The remaining notes are on the crystal's structure and ground state.", "The gap in r²SCAN+rVV10 is typically 20 to 30% too narrow, by our tests."], "values": {"r²SCAN_gap_without_the_coupling_eV": 4.26, "r²SCAN_gap_with_the_coupling_eV": 4.24, "valence_top_at": "Γ", "conduction_bottom_at": "near k = (0.5, 0, −0.17)", "valence_spin_splitting_meV": 0, "valence_spin_splitting_coefficient_α_eV_Å": 0, "conduction_spin_splitting_meV": 0, "conduction_spin_splitting_coefficient_α_eV_Å": 0}, "structure": {"cell": {"a": 4.745, "b": 7.294, "c": 16.564, "alpha": 91.33, "beta": 94.59, "gamma": 102.04}, "sites": [["In", "2i", 0.0503, 0.2333, 0.4224], ["In", "2i", 0.094, 0.739, 0.0826], ["C", "2i", 0.3598, 0.7904, 0.8294], ["C", "2i", 0.4865, 0.3062, 0.6791], ["S", "2i", 0.4679, 0.8362, 0.4107], ["S", "2i", 0.4855, 0.6558, 0.9128], ["O", "2i", 0.2206, 0.5891, 0.954], ["O", "2i", 0.2343, 0.0983, 0.5518], ["O", "2i", 0.2886, 0.7063, 0.4601], ["O", "2i", 0.2978, 0.2085, 0.0381], ["O", "2i", 0.3462, -0.0135, 0.3765], ["O", "2i", 0.4187, 0.4948, 0.1281], ["F", "2i", 0.1443, 0.6808, 0.7833], ["F", "2i", 0.2553, 0.6261, 0.2818], ["F", "2i", 0.264, 0.9354, 0.8595], ["F", "2i", 0.3181, 0.2005, 0.7284], ["F", "2i", 0.4246, 0.1456, 0.216], ["F", "2i", 0.3653, 0.4488, 0.6569]], "relaxed_in": "r²SCAN+rVV10", "starting_structure": "a calculated one from the Materials Cloud three-dimensional crystals database, as copied in the data set Massive Atomic Diversity"}, "ground_state": {"method": "r²SCAN+rVV10", "program": "dft", "energy_above_hull_meV_per_atom": 441, "magnetic_order": "none"}, "notes_on_the_results": {"notes": ["Without the coupling, neither edge is a threefold level that lies clear of the other bands, so no split-off energy is given."]}, "run_times": {"this_property": ["r²SCAN single point, 2 runs (36 atoms): 9 s (20 k-points) and 22 s (70 k-points) on 16 vCPUs (AMD EPYC).", "r²SCAN single point with band energies, 3 runs (36 atoms, 20 k-points): from 12 s (bands at 15 k-points) to 30 s (bands at 85 k-points) on 16 vCPUs (AMD EPYC), summing to 62 s.", "r²SCAN+SOC single point with band energies (36 atoms, 20 k-points, with a search for the band edges over many further k-points): 30 s on 16 vCPUs (AMD EPYC).", "Together these used 33 vCPU-minutes."]}}